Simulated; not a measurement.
{"formula": "YAg2Zn5", "space_group": "Immm", "property": "Bader charges", "method": {"name": "r²SCAN, with Bader's analysis of the density", "program": "our DFT code", "known_error": "In our tests on over 100 crystals, our DFT code's and VASP's mean charges of an element differed by 0.01 e in the median, and by about 0.3 e at most, in perchlorates, where our DFT code's match a calculation with all the electrons."}, "notes": ["A Bader charge is not an oxidation state: in a salt it's usually smaller, and in an alloy it also counts how the atoms share the space.", "Our own script averages the atoms' charges, and gives any maximum of the density on a bond between two like atoms of a non-metal or metalloid to those atoms.", "Electrons between the atoms, as in an electride, count as an atom's unless the density has a maximum there."], "structure": {"cell": {"a": 3.689, "b": 7.276, "c": 10.507}, "sites": [["Y", "2a", 0, 0, 0], ["Ag", "4j", 0.5, 0, 0.2464], ["Zn", "2d", 0.5, 0, 0.5], ["Zn", "8l", 0, 0.1933, 0.3748]], "relaxed_in": "r²SCAN", "starting_structure": "a calculated one from the Alexandria database"}, "values": {"mean_charges_e": {"Y": 1.7, "Ag": -0.7, "Zn": -0.06}, "mean_basin_volumes_Å3": {"Y": 16.8, "Ag": 21.7, "Zn": 16.2}}, "ground_state": {"method": "r²SCAN", "program": "our DFT code", "energy_above_hull_meV_per_atom": 102, "magnetic_order": "none"}, "run_times": {"this_property": ["Our DFT code, r²SCAN single point with Bader charges (8 atoms, 675 k-points): 42 s on 4 vCPUs (Intel Xeon)."]}}